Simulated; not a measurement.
{"formula": "Al2V2O7", "space_group": "C2/c", "property": "effective masses", "method": {"name": "r²SCAN+U without spin–orbit coupling or phonons, as the bare bands' conductivity masses, averaged over each edge's carriers at 300 K", "program": "The DFT code and BoltzTraP2 26.3.1"}, "notes": ["A carrier's mass is the harmonic mean over directions.", "The distance to the next band is the least at one k-point, among the states within 0.1 eV of the edge.", "A density-of-states mass is that of one band with both spins which would hold as many carriers.", "The moments are held in their order, which a real crystal may have lost at 300 K. Another order, even of nearly the same energy, can halve or double a heavy mass.", "These masses can depend strongly on the U, and with the same U two codes differed by a quarter in one of our tests. Real carriers in such a crystal may hop as small polarons, which are left out.", "Coordinates of k are in the reciprocal axes of the conventional cell.", "The remaining notes are on the crystal's structure and ground state.", "r²SCAN+U can choose the wrong magnetic order, or give one to a crystal that really has none.", "A U can give moments to a compound with one d electron that really has none, as it does the metal SrVO₃, and VO₂, whose ions really pair."], "caution": "Some of these results are doubtful; see the notes after them.", "structure": {"cell": {"a": 6.485, "b": 8.013, "c": 10.089, "beta": 106.77}, "sites": [["Al", "8f", 0.0521, 0.1713, 0.4861], ["V", "8f", 0.2353, 0.4753, 0.1984], ["O", "4e", 0, 0.5093, 0.25], ["O", "8f", 0.0496, 0.0282, 0.6267], ["O", "8f", 0.1686, 0.2943, 0.106], ["O", "8f", 0.2243, 0.3368, 0.5904]], "relaxed_in": "r²SCAN+U (U = 1 eV on V)", "starting_structure": "a calculated one from the Alexandria database"}, "values": {"electron_mass_mₑ": 9.3, "electron_masses_by_direction_mₑ": {"along b": 5.2, "at 9° from the normal to the ab plane": 10, "at 9° from a": 34}, "electron_density_of_states_mass_mₑ": 11, "effective_density_of_conduction_states_at_300_K_per_cm3": 8.6e+20, "conduction_bottom_at": "near k = (0, 0.42, 0)", "distance_to_the_next_conduction_band_of_its_spin_eV": 0.0, "distance_to_the_conduction_bottom_of_the_other_spin_eV": 0.95, "hole_mass_mₑ": 4.2, "hole_masses_by_direction_mₑ": {"at 20° from a": 2.5, "at 20° from the normal to the ab plane": 5.8, "along b": 6.7}, "hole_density_of_states_mass_mₑ": 2.6, "effective_density_of_valence_states_at_300_K_per_cm3": 1e+20, "valence_top_at": "zone-boundary point k = (0, 1, 0)", "distance_to_the_next_valence_band_of_its_spin_eV": 0.0, "distance_to_the_valence_top_of_the_other_spin_eV": 2.43}, "ground_state": {"method": "r²SCAN+U", "program": "dft", "energy_above_hull_meV_per_atom": 80, "magnetic_order": "ferromagnetic", "kind_of_order_is_decided_in_this_method": false}, "notes_on_the_results": {"notes": ["The gap of these bands, 0.95 eV, is well under HSE06's, 2.52, but HSE06 can overstate the gaps of such compounds, so either may be the nearer.", "The remaining notes are on the crystal's structure and ground state.", "The magnetic order is undecided, since the lowest states are too close to rank with confidence.", "The gap depends on the order: in r²SCAN+U and on the same k-points, another state, with opposed spins and no net moment, has a gap that is 0.19 eV wider."], "on_the_method": {"known_error": "We have no test on magnets or on bands as narrow as its electrons' and holes', whose masses depend strongly on the functional and the U, and whose real carriers often hop as small polarons."}}, "run_times": {"this_property": ["r²SCAN+U single point with band energies, 6 runs (22 atoms, 180 k-points, spin-polarised): from 27 s (bands at 1 k-point) to 58 s (bands at 285 k-points) on 16 vCPUs (AMD EPYC), summing to 4.5 min.", "BoltzTraP2, band interpolation and Boltzmann transport (22 atoms, 8 bands, 384 irreducible k-points): 7 s on 4 vCPUs (AMD EPYC).", "Together these used 72 vCPU-minutes."]}}